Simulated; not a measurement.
{"formula": "Pr3Si2S8Br", "space_group": "C2/c", "property": "band gap", "method": {"name": "HSE06, without phonons or spin–orbit coupling", "program": "our DFT code", "known_error": "In our tests on six semiconductors with 4f electrons in the core, HSE06's gap was narrower than the measured one, mostly an edge of absorption, by 0.35 eV on average and by up to 0.6."}, "notes": ["HSE06's band edges were sought on its k-mesh, at points where the ground state's bands lie at or near their edges, and where its own levels pointed to a narrower gap. So a place that symmetry doesn't fix is usually taken from those bands, and is only rough.", "Real 4f levels can lie within the gap, and absorb light below it.", "Coordinates of k are in the reciprocal axes of the conventional cell.", "The remaining notes are on the crystal's structure and ground state.", "Pr is calculated as trivalent, with its 4f electrons held in the core, so their moment and levels are left out. Its PAW file is pslibrary's, regenerated with an added f projector that was set by agreement with VASP."], "structure": {"cell": {"a": 15.831, "b": 7.786, "c": 11.005, "beta": 97.21}, "sites": [["Pr", "4e", 0, 0.1073, 0.25], ["Pr", "8f", 0.1952, 0.379, 0.6844], ["Si", "8f", 0.1602, 0.034, 0.0305], ["S", "8f", 0.0668, 0.1546, 0.5495], ["S", "8f", 0.1459, 0.2467, 0.1448], ["S", "8f", 0.1487, 0.0946, 0.842], ["S", "8f", 0.2169, 0.4287, 0.4155], ["Br", "4e", 0, 0.5047, 0.25]], "relaxed_in": "r²SCAN", "starting_structure": "a measured one from the Crystallography Open Database"}, "values": {"band_gap_eV": 3.68, "gap_type": "indirect, but nearly direct", "valence_top_at": "Γ", "conduction_bottom_at": "near k = (0.17, 0, 0.44)", "least_direct_gap_eV": 3.7, "least_direct_gap_at": "Γ"}, "ground_state": {"method": "r²SCAN", "program": "our DFT code", "energy_above_hull_meV_per_atom": 0, "band_gap_eV": 3.11, "magnetic_order_without_4f_moments": "none"}, "notes_on_the_results": {"notes": ["At their nearest, the two edges' k-points lie 0.27 Å⁻¹ apart."]}, "run_times": {"this_property": ["Our DFT code, HSE06 single point with band energies (28 atoms, 9 k-points, bands at 7 k-points): 9.0 min on 16 vCPUs (AMD EPYC)."]}}